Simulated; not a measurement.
{"material": "amorphous LaNbO₄ on GaN", "family": "amorphous insulators on GaN and silicon carbide", "design": {"channel": "GaN", "host": "Nb", "guest": "La", "share": 0.5, "nitrogen": 0}, "what": "one periodic stack of amorphous LaNbO₄ and GaN(0001), with two interfaces", "formula": "Ga120La17Nb17H18N120O77", "method": "Quenched from the melt with the learned potential PET-MAD, and partly relaxed in r²SCAN with the channel's inner planes held. The barriers use this stack's line-up, HSE06 edges for the channel, and dielectric-dependent PBE0 edges for the vibrating glass. The channel is two mirrored halves, whose backs are capped with hydrogen and face each other across a gap.", "check_against_measurements": {"summary": "Barriers for holes were compared with 18 photoemission values from three groups, mostly of simple oxides on GaN. A change of insulator within one group's values was 0.63 eV off, against 1.03 eV for predicting no change, but among the metal oxides alone it was hardly better than predicting no change. Barriers for electrons failed the same check (1.6 eV off, no better than no change), and oxynitrides, the interface's own dipole and the other properties are unchecked.", "properties": {"barrier for holes": {"bar": "missed, with an error in a change of 0.63 eV, where 0.5 was allowed and predicting no change gives 1.03", "least_change_taken_as_resolved": "0.65 eV"}}, "failed": {"barrier for electrons": "an error in a change of 1.63 eV, against a bar of 0.50 and 1.60 for predicting no change"}}, "known_limit": "Against 12 measured cases on GaN and SiC, ten of this method's conduction edges were within about 0.8 eV, as often high as low. MgO's was about 3 eV too low, and that of an oxide of Al and Ti 1.5 eV too high. So a change in the barrier for electrons between insulators was no better than predicting none.", "caveats": ["By our own rule, a cell is partly crystallised if its cations' strongest Bragg peak is over half a perfect crystal's. Glassy ones have 0.15 to 0.4 of it, and some lie between.", "The hybrid's gaps of these glasses can miss those of real films by about 2 eV either way. Silica's is 9.9 eV against a measured 8.9 (Afanas'ev and Stesmans, 2000), and MgO's barriers on GaN are 2.3 eV for holes and 0.1 for electrons, against a measured 1.2 and 2.8 (Supardan and colleagues, 2019)."], "against_photoemission": "This very pair wasn't compared. In the check's La₂O₃ on GaN, the barrier for holes is 0.97 eV below one group's measured value. This design may miss by another amount.", "quench_ps": 13.8, "partly_crystallised": false, "strongest_bragg_peak_of_the_cations": 0.182, "barriers_ev": {"electrons": 1.186, "holes": 1.02}, "r2scan_gap_at_one_k_point_ev": 2.245, "largest_force_left_ev_angstrom": 0.111, "structure_from_learned_potential": {"lattice_angstrom": [[9.567, 5.524, 0.0], [-9.567, 5.524, 0.0], [0.0, 0.0, 47.834]], "sites_fractional": [["Ga", 0.0075, 0.5074, 0.5857], ["Ga", 0.1696, 0.837, 0.5873], ["Ga", 0.0015, 0.0015, 0.5858], ["Ga", 0.1685, 0.3382, 0.5849], ["Ga", 0.3329, 0.6653, 0.5869], ["Ga", 0.337, 0.1764, 0.5883], ["Ga", 0.5077, 0.5091, 0.5892], ["Ga", 0.6687, 0.8442, 0.5885], ["Ga", 0.4983, 0.0004, 0.5775], ["Ga", 0.6653, 0.3305, 0.5877], ["Ga", 0.834, 0.6687, 0.5878], ["Ga", 0.8408, 0.1745, 0.5837], ["N", 0.1721, 0.674, 0.5725], ["N", 0.3334, 0.0063, 0.5733], ["N", 0.1679, 0.169, 0.5731], ["N", 0.3383, 0.5026, 0.5734], ["N", 0.4986, 0.8326, 0.573], ["N", 0.5044, 0.3404, 0.5742], ["N", 0.671, 0.6769, 0.5743], ["N", 0.8363, 0.0038, 0.5727], ["N", 0.6682, 0.1665, 0.572], ["N", 0.8339, 0.5001, 0.5743], ["N", 0.0026, 0.8351, 0.5741], ["N", 0.005, 0.3421, 0.5715], ["Ga", 0.1675, 0.6676, 0.5321], ["Ga", 0.3305, 0.0008, 0.5315], ["Ga", 0.1668, 0.1669, 0.5323], ["Ga", 0.3347, 0.5002, 0.5325], ["Ga", 0.5001, 0.8305, 0.5314], ["Ga", 0.5006, 0.3349, 0.5331], ["Ga", 0.667, 0.6676, 0.5332], ["Ga", 0.8334, 0.9994, 0.5321], ["Ga", 0.6688, 0.1691, 0.5309], ["Ga", 0.8334, 0.5002, 0.5329], ["Ga", 0.9997, 0.8329, 0.5327], ["Ga", 0.0014, 0.3352, 0.5313], ["N", 0.0, 0.5, 0.5189], ["N", 0.1667, 0.8333, 0.5189], ["N", 0.0, 0.0, 0.5189], ["N", 0.1667, 0.3333, 0.5189], ["N", 0.3333, 0.6667, 0.5189], ["N", 0.3333, 0.1667, 0.5189], ["N", 0.5, 0.5, 0.5189], ["N", 0.6667, 0.8333, 0.5189], ["N", 0.5, 0.0, 0.5189], ["N", 0.6667, 0.3333, 0.5189], ["N", 0.8333, 0.6667, 0.5189], ["N", 0.8333, 0.1667, 0.5189], ["Ga", 0.0, 0.5, 0.478], ["Ga", 0.1667, 0.8333, 0.478], ["Ga", 0.0, 0.0, 0.478], ["Ga", 0.1667, 0.3333, 0.478], ["Ga", 0.3333, 0.6667, 0.478], ["Ga", 0.3333, 0.1667, 0.478], ["Ga", 0.5, 0.5, 0.478], ["Ga", 0.6667, 0.8333, 0.478], ["Ga", 0.5, 0.0, 0.478], ["Ga", 0.6667, 0.3333, 0.478], ["Ga", 0.8333, 0.6667, 0.478], ["Ga", 0.8333, 0.1667, 0.478], ["N", 0.1667, 0.6667, 0.4646], ["N", 0.3333, 1.0, 0.4646], ["N", 0.1667, 0.1667, 0.4646], ["N", 0.3333, 0.5, 0.4646], ["N", 0.5, 0.8333, 0.4646], ["N", 0.5, 0.3333, 0.4646], ["N", 0.6667, 0.6667, 0.4646], ["N", 0.8333, 1.0, 0.4646], ["N", 0.6667, 0.1667, 0.4646], ["N", 0.8333, 0.5, 0.4646], ["N", 0.0, 0.8333, 0.4646], ["N", 1.0, 0.3333, 0.4646], ["Ga", 0.1667, 0.6667, 0.4237], ["Ga", 0.3333, 1.0, 0.4237], ["Ga", 0.1667, 0.1667, 0.4237], ["Ga", 0.3333, 0.5, 0.4237], ["Ga", 0.5, 0.8333, 0.4237], ["Ga", 0.5, 0.3333, 0.4237], ["Ga", 0.6667, 0.6667, 0.4237], ["Ga", 0.8333, 1.0, 0.4237], ["Ga", 0.6667, 0.1667, 0.4237], ["Ga", 0.8333, 0.5, 0.4237], ["Ga", 0.0, 0.8333, 0.4237], ["Ga", 1.0, 0.3333, 0.4237], ["N", 0.0, 0.5, 0.4103], ["N", 0.1667, 0.8333, 0.4103], ["N", 0.0, 0.0, 0.4103], ["N", 0.1667, 0.3333, 0.4103], ["N", 0.3333, 0.6667, 0.4103], ["N", 0.3333, 0.1667, 0.4103], ["N", 0.5, 0.5, 0.4103], ["N", 0.6667, 0.8333, 0.4103], ["N", 0.5, 0.0, 0.4103], ["N", 0.6667, 0.3333, 0.4103], ["N", 0.8333, 0.6667, 0.4103], ["N", 0.8333, 0.1667, 0.4103], ["Ga", 0.0, 0.5, 0.3694], ["Ga", 0.1667, 0.8333, 0.3694], ["Ga", 0.0, 0.0, 0.3694], ["Ga", 0.1667, 0.3333, 0.3694], ["Ga", 0.3333, 0.6667, 0.3694], ["Ga", 0.3333, 0.1667, 0.3694], ["Ga", 0.5, 0.5, 0.3694], ["Ga", 0.6667, 0.8333, 0.3694], ["Ga", 0.5, 0.0, 0.3694], ["Ga", 0.6667, 0.3333, 0.3694], ["Ga", 0.8333, 0.6667, 0.3694], ["Ga", 0.8333, 0.1667, 0.3694], ["N", 0.1667, 0.6667, 0.356], ["N", 0.3333, 1.0, 0.356], ["N", 0.1667, 0.1667, 0.356], ["N", 0.3333, 0.5, 0.356], ["N", 0.5, 0.8333, 0.356], ["N", 0.5, 0.3333, 0.356], ["N", 0.6667, 0.6667, 0.356], ["N", 0.8333, 1.0, 0.356], ["N", 0.6667, 0.1667, 0.356], ["N", 0.8333, 0.5, 0.356], ["N", 0.0, 0.8333, 0.356], ["N", 1.0, 0.3333, 0.356], ["H", 0.3333, 1.0, 0.3347], ["H", 0.1667, 0.1667, 0.3347], ["H", 0.3333, 0.5, 0.3347], ["H", 0.5, 0.8333, 0.3347], ["H", 0.6667, 0.6667, 0.3347], ["H", 0.6667, 0.1667, 0.3347], ["H", 0.8333, 0.5, 0.3347], ["H", 0.0, 0.8333, 0.3347], ["H", 1.0, 0.3333, 0.3347], ["Ga", 0.9979, 0.4988, 0.0017], ["Ga", 0.1655, 0.8341, 0.0011], ["Ga", 0.9999, 0.0003, 0.0], ["Ga", 0.1661, 0.332, 0.0005], ["Ga", 0.3344, 0.6692, 0.0018], ["Ga", 0.3323, 0.168, 0.0016], ["Ga", 0.4993, 0.5014, 0.9993], ["Ga", 0.6681, 0.8314, 0.0002], ["Ga", 0.4982, 0.0038, 0.0001], ["Ga", 0.6622, 0.3294, 0.9992], ["Ga", 0.8269, 0.6609, 0.9992], ["Ga", 0.8275, 0.1598, 0.9979], ["N", 0.1654, 0.6663, 0.0142], ["N", 0.3308, 0.0003, 0.0139], ["N", 0.1657, 0.1666, 0.0142], ["N", 0.332, 0.5004, 0.0133], ["N", 0.5004, 0.837, 0.013], ["N", 0.4995, 0.3353, 0.0133], ["N", 0.6647, 0.6636, 0.0138], ["N", 0.8345, 0.9997, 0.0134], ["N", 0.6659, 0.1668, 0.0133], ["N", 0.8295, 0.4958, 0.0131], ["N", 0.995, 0.8295, 0.0121], ["N", 0.9967, 0.3296, 0.0122], ["Ga", 0.1667, 0.6666, 0.0548], ["Ga", 0.3335, 0.0001, 0.0546], ["Ga", 0.1665, 0.1666, 0.0547], ["Ga", 0.3335, 0.4998, 0.0543], ["Ga", 0.5007, 0.8345, 0.0542], ["Ga", 0.5006, 0.3342, 0.0542], ["Ga", 0.6664, 0.6662, 0.0542], ["Ga", 0.8337, 0.0004, 0.054], ["Ga", 0.6672, 0.1671, 0.054], ["Ga", 0.8323, 0.4993, 0.0541], ["Ga", 0.9987, 0.8327, 0.0539], ["Ga", 0.9991, 0.3319, 0.0538], ["N", 0.0, 0.5, 0.0677], ["N", 0.1667, 0.8333, 0.0677], ["N", 0.0, 0.0, 0.0677], ["N", 0.1667, 0.3333, 0.0677], ["N", 0.3333, 0.6667, 0.0677], ["N", 0.3333, 0.1667, 0.0677], ["N", 0.5, 0.5, 0.0677], ["N", 0.6667, 0.8333, 0.0677], ["N", 0.5, 0.0, 0.0677], ["N", 0.6667, 0.3333, 0.0677], ["N", 0.8333, 0.6667, 0.0677], ["N", 0.8333, 0.1667, 0.0677], ["Ga", 0.0, 0.5, 0.1086], ["Ga", 0.1667, 0.8333, 0.1086], ["Ga", 0.0, 0.0, 0.1086], ["Ga", 0.1667, 0.3333, 0.1086], ["Ga", 0.3333, 0.6667, 0.1086], ["Ga", 0.3333, 0.1667, 0.1086], ["Ga", 0.5, 0.5, 0.1086], ["Ga", 0.6667, 0.8333, 0.1086], ["Ga", 0.5, 0.0, 0.1086], ["Ga", 0.6667, 0.3333, 0.1086], ["Ga", 0.8333, 0.6667, 0.1086], ["Ga", 0.8333, 0.1667, 0.1086], ["N", 0.1667, 0.6667, 0.122], ["N", 0.3333, 1.0, 0.122], ["N", 0.1667, 0.1667, 0.122], ["N", 0.3333, 0.5, 0.122], ["N", 0.5, 0.8333, 0.122], ["N", 0.5, 0.3333, 0.122], ["N", 0.6667, 0.6667, 0.122], ["N", 0.8333, 1.0, 0.122], ["N", 0.6667, 0.1667, 0.122], ["N", 0.8333, 0.5, 0.122], ["N", 0.0, 0.8333, 0.122], ["N", 1.0, 0.3333, 0.122], ["Ga", 0.1667, 0.6667, 0.1629], ["Ga", 0.3333, 1.0, 0.1629], ["Ga", 0.1667, 0.1667, 0.1629], ["Ga", 0.3333, 0.5, 0.1629], ["Ga", 0.5, 0.8333, 0.1629], ["Ga", 0.5, 0.3333, 0.1629], ["Ga", 0.6667, 0.6667, 0.1629], ["Ga", 0.8333, 1.0, 0.1629], ["Ga", 0.6667, 0.1667, 0.1629], ["Ga", 0.8333, 0.5, 0.1629], ["Ga", 0.0, 0.8333, 0.1629], ["Ga", 1.0, 0.3333, 0.1629], ["N", 0.0, 0.5, 0.1763], ["N", 0.1667, 0.8333, 0.1763], ["N", 0.0, 0.0, 0.1763], ["N", 0.1667, 0.3333, 0.1763], ["N", 0.3333, 0.6667, 0.1763], ["N", 0.3333, 0.1667, 0.1763], ["N", 0.5, 0.5, 0.1763], ["N", 0.6667, 0.8333, 0.1763], ["N", 0.5, 0.0, 0.1763], ["N", 0.6667, 0.3333, 0.1763], ["N", 0.8333, 0.6667, 0.1763], ["N", 0.8333, 0.1667, 0.1763], ["Ga", 0.0, 0.5, 0.2172], ["Ga", 0.1667, 0.8333, 0.2172], ["Ga", 0.0, 0.0, 0.2172], ["Ga", 0.1667, 0.3333, 0.2172], ["Ga", 0.3333, 0.6667, 0.2172], ["Ga", 0.3333, 0.1667, 0.2172], ["Ga", 0.5, 0.5, 0.2172], ["Ga", 0.6667, 0.8333, 0.2172], ["Ga", 0.5, 0.0, 0.2172], ["Ga", 0.6667, 0.3333, 0.2172], ["Ga", 0.8333, 0.6667, 0.2172], ["Ga", 0.8333, 0.1667, 0.2172], ["N", 0.1667, 0.6667, 0.2306], ["N", 0.3333, 1.0, 0.2306], ["N", 0.1667, 0.1667, 0.2306], ["N", 0.3333, 0.5, 0.2306], ["N", 0.5, 0.8333, 0.2306], ["N", 0.5, 0.3333, 0.2306], ["N", 0.6667, 0.6667, 0.2306], ["N", 0.8333, 1.0, 0.2306], ["N", 0.6667, 0.1667, 0.2306], ["N", 0.8333, 0.5, 0.2306], ["N", 0.0, 0.8333, 0.2306], ["N", 1.0, 0.3333, 0.2306], ["H", 0.3333, 1.0, 0.2519], ["H", 0.1667, 0.1667, 0.2519], ["H", 0.3333, 0.5, 0.2519], ["H", 0.5, 0.8333, 0.2519], ["H", 0.6667, 0.6667, 0.2519], ["H", 0.6667, 0.1667, 0.2519], ["H", 0.8333, 0.5, 0.2519], ["H", 0.0, 0.8333, 0.2519], ["H", 1.0, 0.3333, 0.2519], ["O", 0.9752, 0.3526, 0.7144], ["O", 0.8431, 0.4705, 0.9168], ["O", 0.1802, 0.3278, 0.9612], ["O", 0.6193, 0.9611, 0.694], ["Nb", 0.0547, 0.7737, 0.8207], ["O", 0.4399, 0.0086, 0.908], ["La", 0.2499, 0.0564, 0.6632], ["Nb", 0.8341, 0.9427, 0.7828], ["O", 0.8294, 0.661, 0.6262], ["O", 0.0383, 0.5456, 0.6241], ["O", 0.2401, 0.5369, 0.7608], ["La", 0.6537, 0.0871, 0.6491], ["O", 0.9934, 0.0063, 0.6259], ["O", 0.048, 0.6506, 0.6742], ["O", 0.3951, 0.575, 0.8538], ["Nb", 0.192, 0.6934, 0.6471], ["La", 0.098, 0.5736, 0.7193], ["O", 0.6774, 0.59, 0.9032], ["O", 0.9535, 0.8191, 0.873], ["Nb", 0.5881, 0.0806, 0.8683], ["O", 0.3149, 0.3682, 0.9132], ["Nb", 0.5003, 0.3382, 0.7862], ["O", 0.174, 0.9743, 0.7101], ["O", 0.5407, 0.3063, 0.9129], ["O", 0.0424, 0.0311, 0.962], ["O", 0.9614, 0.877, 0.7954], ["La", 0.616, 0.9263, 0.933], ["O", 0.878, 0.6219, 0.8167], ["O", 0.6744, 0.2743, 0.6852], ["O", 0.1783, 0.2102, 0.8552], ["La", 0.3431, 0.4541, 0.6573], ["O", 0.1608, 0.7223, 0.907], ["O", 0.4145, 0.2955, 0.6865], ["O", 0.4651, 0.6731, 0.9129], ["Nb", 0.1532, 0.5683, 0.7904], ["O", 0.3405, 0.2017, 0.7705], ["O", 0.7216, 0.1453, 0.8404], ["O", 0.1708, 0.9639, 0.8337], ["O", 0.5004, 0.8782, 0.8574], ["La", 0.8371, 0.2618, 0.7983], ["O", 0.667, 0.2911, 0.6248], ["O", 0.4183, 0.3151, 0.8211], ["O", 0.2634, 0.1021, 0.914], ["O", 0.5515, 0.5275, 0.7803], ["O", 0.5206, 0.676, 0.6817], ["La", 0.1718, 0.1372, 0.8082], ["La", 0.9272, 0.3116, 0.928], ["O", 0.3849, 0.7607, 0.7275], ["La", 0.944, 0.1328, 0.8657], ["O", 0.4857, 0.5073, 0.9605], ["La", 0.8329, 0.4795, 0.6507], ["Nb", 0.4485, 0.7935, 0.6913], ["O", 0.8058, 0.144, 0.96], ["O", 0.2572, 0.6116, 0.6787], ["O", 0.1513, 0.7465, 0.791], ["O", 0.9774, 0.4872, 0.7717], ["Nb", 0.1632, 0.666, 0.9436], ["O", 0.4929, 0.0301, 0.9614], ["La", 0.866, 0.1231, 0.7176], ["La", 0.4984, 0.6933, 0.7635], ["O", 0.4679, 0.146, 0.8609], ["Nb", 0.0054, 0.1656, 0.643], ["O", 0.9873, 0.028, 0.7488], ["La", 0.4036, 0.3322, 0.8711], ["La", 0.1726, 0.5468, 0.8724], ["O", 0.7675, 0.9069, 0.8944], ["Nb", 0.5929, 0.3714, 0.7008], ["Nb", 0.7049, 0.4798, 0.9335], ["O", 0.3726, 0.8778, 0.6654], ["O", 0.3742, 0.6905, 0.806], ["O", 0.3266, 0.6698, 0.9617], ["O", 0.0275, 0.1579, 0.9134], ["O", 0.6325, 0.3153, 0.96], ["O", 0.8634, 0.1968, 0.6216], ["O", 0.0097, 0.5165, 0.9622], ["O", 0.6984, 0.5397, 0.6823], ["O", 0.1767, 0.8191, 0.9626], ["Nb", 0.0005, 0.8943, 0.7244], ["O", 0.0868, 0.4334, 0.8177], ["O", 0.6183, 0.4042, 0.739], ["Nb", 0.1604, 0.1708, 0.9381], ["O", 0.1498, 0.3318, 0.6237], ["O", 0.8938, 0.8908, 0.6947], ["O", 0.6659, 0.33, 0.7907], ["O", 0.3317, 0.1777, 0.6259], ["O", 0.9886, 0.3435, 0.8778], ["Nb", 0.3625, 0.5265, 0.9353], ["O", 0.1327, 0.7145, 0.8486], ["O", 0.3343, 0.1726, 0.9624], ["O", 0.6635, 0.8864, 0.6258], ["O", 0.7942, 0.6118, 0.9614], ["O", 0.7849, 0.076, 0.7662], ["O", 0.6699, 0.7195, 0.8478], ["O", 0.9664, 0.7135, 0.7345], ["O", 0.8603, 0.1164, 0.6693], ["O", 0.7154, 0.1345, 0.8975], ["O", 0.316, 0.6513, 0.6253], ["La", 0.2151, 0.926, 0.881], ["O", 0.9344, 0.0984, 0.8113], ["Nb", 0.7697, 0.7539, 0.8813], ["Nb", 0.451, 0.143, 0.9358], ["Nb", 0.5093, 0.7398, 0.8355], ["O", 0.1759, 0.5073, 0.9221], ["O", 0.65, 0.8396, 0.8026], ["O", 0.7473, 0.7878, 0.756], ["O", 0.1389, 0.2045, 0.6706], ["La", 0.7295, 0.7567, 0.6549], ["La", 0.8043, 0.5988, 0.77], ["O", 0.5194, 0.5386, 0.627], ["O", 0.1903, 0.8439, 0.6262], ["O", 0.67, 0.824, 0.963]]}, "structure_after_r2scan": {"lattice_angstrom": [[9.567, 5.524, 0.0], [-9.567, 5.524, 0.0], [0.0, 0.0, 47.834]], "sites_fractional": [["Ga", 0.0061, 0.5055, 0.5859], ["Ga", 0.1685, 0.8343, 0.5881], ["Ga", 0.0004, 0.9992, 0.5862], ["Ga", 0.1671, 0.336, 0.5855], ["Ga", 0.3318, 0.6636, 0.587], ["Ga", 0.3353, 0.1745, 0.5889], ["Ga", 0.5062, 0.5063, 0.5891], ["Ga", 0.668, 0.8411, 0.5888], ["Ga", 0.4978, 0.9992, 0.5779], ["Ga", 0.6638, 0.3271, 0.5878], ["Ga", 0.8325, 0.6667, 0.5886], ["Ga", 0.8394, 0.1716, 0.5838], ["N", 0.1709, 0.6723, 0.5725], ["N", 0.3322, 0.0044, 0.5737], ["N", 0.1664, 0.1673, 0.5733], ["N", 0.3366, 0.5004, 0.5735], ["N", 0.4982, 0.8312, 0.5731], ["N", 0.503, 0.3373, 0.5742], ["N", 0.6699, 0.6744, 0.5743], ["N", 0.8354, 0.0011, 0.5727], ["N", 0.6678, 0.1646, 0.5717], ["N", 0.8327, 0.4986, 0.5744], ["N", 0.0018, 0.8329, 0.5744], ["N", 0.0042, 0.3403, 0.5718], ["Ga", 0.1673, 0.6675, 0.5323], ["Ga", 0.3302, 0.0007, 0.532], ["Ga", 0.1666, 0.1668, 0.5326], ["Ga", 0.3343, 0.4997, 0.5328], ["Ga", 0.5, 0.8303, 0.5317], ["Ga", 0.5003, 0.3345, 0.5333], ["Ga", 0.6671, 0.6674, 0.5334], ["Ga", 0.8334, 0.9991, 0.5323], ["Ga", 0.6687, 0.1688, 0.531], ["Ga", 0.8332, 0.5002, 0.5332], ["Ga", 0.9996, 0.8326, 0.533], ["Ga", 0.0015, 0.3352, 0.5316], ["N", 0.0, 0.5, 0.5189], ["N", 0.1667, 0.8333, 0.5189], ["N", 0.0, 0.0, 0.5189], ["N", 0.1667, 0.3333, 0.5189], ["N", 0.3333, 0.6667, 0.5189], ["N", 0.3333, 0.1667, 0.5189], ["N", 0.5, 0.5, 0.5189], ["N", 0.6667, 0.8333, 0.5189], ["N", 0.5, 0.0, 0.5189], ["N", 0.6667, 0.3333, 0.5189], ["N", 0.8333, 0.6667, 0.5189], ["N", 0.8333, 0.1667, 0.5189], ["Ga", 0.0, 0.5, 0.478], ["Ga", 0.1667, 0.8333, 0.478], ["Ga", 0.0, 0.0, 0.478], ["Ga", 0.1667, 0.3333, 0.478], ["Ga", 0.3333, 0.6667, 0.478], ["Ga", 0.3333, 0.1667, 0.478], ["Ga", 0.5, 0.5, 0.478], ["Ga", 0.6667, 0.8333, 0.478], ["Ga", 0.5, 0.0, 0.478], ["Ga", 0.6667, 0.3333, 0.478], ["Ga", 0.8333, 0.6667, 0.478], ["Ga", 0.8333, 0.1667, 0.478], ["N", 0.1667, 0.6667, 0.4646], ["N", 0.3333, 1.0, 0.4646], ["N", 0.1667, 0.1667, 0.4646], ["N", 0.3333, 0.5, 0.4646], ["N", 0.5, 0.8333, 0.4646], ["N", 0.5, 0.3333, 0.4646], ["N", 0.6667, 0.6667, 0.4646], ["N", 0.8333, 1.0, 0.4646], ["N", 0.6667, 0.1667, 0.4646], ["N", 0.8333, 0.5, 0.4646], ["N", 0.0, 0.8333, 0.4646], ["N", 1.0, 0.3333, 0.4646], ["Ga", 0.1667, 0.6667, 0.4237], ["Ga", 0.3333, 1.0, 0.4237], ["Ga", 0.1667, 0.1667, 0.4237], ["Ga", 0.3333, 0.5, 0.4237], ["Ga", 0.5, 0.8333, 0.4237], ["Ga", 0.5, 0.3333, 0.4237], ["Ga", 0.6667, 0.6667, 0.4237], ["Ga", 0.8333, 1.0, 0.4237], ["Ga", 0.6667, 0.1667, 0.4237], ["Ga", 0.8333, 0.5, 0.4237], ["Ga", 0.0, 0.8333, 0.4237], ["Ga", 1.0, 0.3333, 0.4237], ["N", 0.0, 0.5, 0.4103], ["N", 0.1667, 0.8333, 0.4103], ["N", 0.0, 0.0, 0.4103], ["N", 0.1667, 0.3333, 0.4103], ["N", 0.3333, 0.6667, 0.4103], ["N", 0.3333, 0.1667, 0.4103], ["N", 0.5, 0.5, 0.4103], ["N", 0.6667, 0.8333, 0.4103], ["N", 0.5, 0.0, 0.4103], ["N", 0.6667, 0.3333, 0.4103], ["N", 0.8333, 0.6667, 0.4103], ["N", 0.8333, 0.1667, 0.4103], ["Ga", 0.0, 0.5, 0.3694], ["Ga", 0.1667, 0.8333, 0.3694], ["Ga", 0.0, 0.0, 0.3694], ["Ga", 0.1667, 0.3333, 0.3694], ["Ga", 0.3333, 0.6667, 0.3694], ["Ga", 0.3333, 0.1667, 0.3694], ["Ga", 0.5, 0.5, 0.3694], ["Ga", 0.6667, 0.8333, 0.3694], ["Ga", 0.5, 0.0, 0.3694], ["Ga", 0.6667, 0.3333, 0.3694], ["Ga", 0.8333, 0.6667, 0.3694], ["Ga", 0.8333, 0.1667, 0.3694], ["N", 0.1667, 0.6667, 0.356], ["N", 0.3333, 1.0, 0.356], ["N", 0.1667, 0.1667, 0.356], ["N", 0.3333, 0.5, 0.356], ["N", 0.5, 0.8333, 0.356], ["N", 0.5, 0.3333, 0.356], ["N", 0.6667, 0.6667, 0.356], ["N", 0.8333, 1.0, 0.356], ["N", 0.6667, 0.1667, 0.356], ["N", 0.8333, 0.5, 0.356], ["N", 0.0, 0.8333, 0.356], ["N", 1.0, 0.3333, 0.356], ["H", 0.3333, 1.0, 0.3347], ["H", 0.1667, 0.1667, 0.3347], ["H", 0.3333, 0.5, 0.3347], ["H", 0.5, 0.8333, 0.3347], ["H", 0.6667, 0.6667, 0.3347], ["H", 0.6667, 0.1667, 0.3347], ["H", 0.8333, 0.5, 0.3347], ["H", 0.0, 0.8333, 0.3347], ["H", 1.0, 0.3333, 0.3347], ["Ga", 0.9983, 0.4976, 0.0016], ["Ga", 0.1655, 0.8322, 0.0011], ["Ga", 0.0005, 0.9986, 0.9999], ["Ga", 0.1657, 0.3299, 0.0], ["Ga", 0.3344, 0.6677, 0.0014], ["Ga", 0.3328, 0.1668, 0.0013], ["Ga", 0.4987, 0.4999, 0.9995], ["Ga", 0.6685, 0.8303, 0.0002], ["Ga", 0.4984, 0.0025, 0.9996], ["Ga", 0.6623, 0.3281, 0.999], ["Ga", 0.8261, 0.6585, 0.9987], ["Ga", 0.827, 0.1577, 0.9981], ["N", 0.166, 0.6649, 0.0143], ["N", 0.3312, 0.9992, 0.0138], ["N", 0.1665, 0.1656, 0.0141], ["N", 0.3312, 0.4988, 0.0133], ["N", 0.5004, 0.8359, 0.013], ["N", 0.4998, 0.334, 0.0133], ["N", 0.6648, 0.6621, 0.0138], ["N", 0.8353, 0.9982, 0.0135], ["N", 0.6656, 0.1655, 0.0133], ["N", 0.8297, 0.4944, 0.0131], ["N", 0.9947, 0.8273, 0.0121], ["N", 0.9969, 0.328, 0.0123], ["Ga", 0.1667, 0.6664, 0.0547], ["Ga", 0.3336, 0.0001, 0.0544], ["Ga", 0.1666, 0.1666, 0.0545], ["Ga", 0.3332, 0.4996, 0.0541], ["Ga", 0.5005, 0.8344, 0.054], ["Ga", 0.5006, 0.3341, 0.054], ["Ga", 0.6666, 0.666, 0.0541], ["Ga", 0.8338, 0.0003, 0.0539], ["Ga", 0.667, 0.1669, 0.0539], ["Ga", 0.8322, 0.4992, 0.054], ["Ga", 0.9985, 0.8323, 0.0537], ["Ga", 0.9992, 0.3318, 0.0536], ["N", 0.0, 0.5, 0.0677], ["N", 0.1667, 0.8333, 0.0677], ["N", 0.0, 0.0, 0.0677], ["N", 0.1667, 0.3333, 0.0677], ["N", 0.3333, 0.6667, 0.0677], ["N", 0.3333, 0.1667, 0.0677], ["N", 0.5, 0.5, 0.0677], ["N", 0.6667, 0.8333, 0.0677], ["N", 0.5, 0.0, 0.0677], ["N", 0.6667, 0.3333, 0.0677], ["N", 0.8333, 0.6667, 0.0677], ["N", 0.8333, 0.1667, 0.0677], ["Ga", 0.0, 0.5, 0.1086], ["Ga", 0.1667, 0.8333, 0.1086], ["Ga", 0.0, 0.0, 0.1086], ["Ga", 0.1667, 0.3333, 0.1086], ["Ga", 0.3333, 0.6667, 0.1086], ["Ga", 0.3333, 0.1667, 0.1086], ["Ga", 0.5, 0.5, 0.1086], ["Ga", 0.6667, 0.8333, 0.1086], ["Ga", 0.5, 0.0, 0.1086], ["Ga", 0.6667, 0.3333, 0.1086], ["Ga", 0.8333, 0.6667, 0.1086], ["Ga", 0.8333, 0.1667, 0.1086], ["N", 0.1667, 0.6667, 0.122], ["N", 0.3333, 1.0, 0.122], ["N", 0.1667, 0.1667, 0.122], ["N", 0.3333, 0.5, 0.122], ["N", 0.5, 0.8333, 0.122], ["N", 0.5, 0.3333, 0.122], ["N", 0.6667, 0.6667, 0.122], ["N", 0.8333, 1.0, 0.122], ["N", 0.6667, 0.1667, 0.122], ["N", 0.8333, 0.5, 0.122], ["N", 0.0, 0.8333, 0.122], ["N", 1.0, 0.3333, 0.122], ["Ga", 0.1667, 0.6667, 0.1629], ["Ga", 0.3333, 1.0, 0.1629], ["Ga", 0.1667, 0.1667, 0.1629], ["Ga", 0.3333, 0.5, 0.1629], ["Ga", 0.5, 0.8333, 0.1629], ["Ga", 0.5, 0.3333, 0.1629], ["Ga", 0.6667, 0.6667, 0.1629], ["Ga", 0.8333, 1.0, 0.1629], ["Ga", 0.6667, 0.1667, 0.1629], ["Ga", 0.8333, 0.5, 0.1629], ["Ga", 0.0, 0.8333, 0.1629], ["Ga", 1.0, 0.3333, 0.1629], ["N", 0.0, 0.5, 0.1763], ["N", 0.1667, 0.8333, 0.1763], ["N", 0.0, 0.0, 0.1763], ["N", 0.1667, 0.3333, 0.1763], ["N", 0.3333, 0.6667, 0.1763], ["N", 0.3333, 0.1667, 0.1763], ["N", 0.5, 0.5, 0.1763], ["N", 0.6667, 0.8333, 0.1763], ["N", 0.5, 0.0, 0.1763], ["N", 0.6667, 0.3333, 0.1763], ["N", 0.8333, 0.6667, 0.1763], ["N", 0.8333, 0.1667, 0.1763], ["Ga", 0.0, 0.5, 0.2172], ["Ga", 0.1667, 0.8333, 0.2172], ["Ga", 0.0, 0.0, 0.2172], ["Ga", 0.1667, 0.3333, 0.2172], ["Ga", 0.3333, 0.6667, 0.2172], ["Ga", 0.3333, 0.1667, 0.2172], ["Ga", 0.5, 0.5, 0.2172], ["Ga", 0.6667, 0.8333, 0.2172], ["Ga", 0.5, 0.0, 0.2172], ["Ga", 0.6667, 0.3333, 0.2172], ["Ga", 0.8333, 0.6667, 0.2172], ["Ga", 0.8333, 0.1667, 0.2172], ["N", 0.1667, 0.6667, 0.2306], ["N", 0.3333, 1.0, 0.2306], ["N", 0.1667, 0.1667, 0.2306], ["N", 0.3333, 0.5, 0.2306], ["N", 0.5, 0.8333, 0.2306], ["N", 0.5, 0.3333, 0.2306], ["N", 0.6667, 0.6667, 0.2306], ["N", 0.8333, 1.0, 0.2306], ["N", 0.6667, 0.1667, 0.2306], ["N", 0.8333, 0.5, 0.2306], ["N", 0.0, 0.8333, 0.2306], ["N", 1.0, 0.3333, 0.2306], ["H", 0.3333, 1.0, 0.2519], ["H", 0.1667, 0.1667, 0.2519], ["H", 0.3333, 0.5, 0.2519], ["H", 0.5, 0.8333, 0.2519], ["H", 0.6667, 0.6667, 0.2519], ["H", 0.6667, 0.1667, 0.2519], ["H", 0.8333, 0.5, 0.2519], ["H", 0.0, 0.8333, 0.2519], ["H", 1.0, 0.3333, 0.2519], ["O", 0.9733, 0.3314, 0.7163], ["O", 0.8481, 0.4643, 0.917], ["O", 0.1761, 0.3205, 0.9609], ["O", 0.6185, 0.934, 0.6912], ["Nb", 0.0255, 0.7514, 0.8244], ["O", 0.4433, 0.0051, 0.9075], ["La", 0.237, 0.039, 0.6627], ["Nb", 0.8193, 0.9237, 0.784], ["O", 0.8248, 0.6577, 0.6268], ["O", 0.0339, 0.5386, 0.6241], ["O", 0.2269, 0.5304, 0.7613], ["La", 0.6515, 0.0766, 0.6498], ["O", 0.9921, 0.001, 0.6261], ["O", 0.0417, 0.6356, 0.6746], ["O", 0.3804, 0.5616, 0.8546], ["Nb", 0.1885, 0.6827, 0.6479], ["La", 0.0877, 0.5529, 0.7205], ["O", 0.6852, 0.5843, 0.9024], ["O", 0.9449, 0.8002, 0.8648], ["Nb", 0.5859, 0.0719, 0.8687], ["O", 0.3125, 0.3591, 0.9132], ["Nb", 0.4883, 0.3157, 0.7842], ["O", 0.1672, 0.9564, 0.7097], ["O", 0.5428, 0.301, 0.9126], ["O", 0.0457, 0.0248, 0.9623], ["O", 0.9366, 0.849, 0.7986], ["La", 0.6167, 0.9171, 0.932], ["O", 0.8551, 0.5906, 0.8185], ["O", 0.6743, 0.2603, 0.685], ["O", 0.173, 0.1825, 0.8557], ["La", 0.343, 0.4318, 0.6579], ["O", 0.163, 0.7231, 0.9073], ["O", 0.408, 0.2726, 0.6865], ["O", 0.4678, 0.6661, 0.9132], ["Nb", 0.1364, 0.5562, 0.7915], ["O", 0.3296, 0.174, 0.7693], ["O", 0.7203, 0.1368, 0.8409], ["O", 0.1745, 0.9475, 0.8317], ["O", 0.492, 0.8695, 0.8582], ["La", 0.8261, 0.2457, 0.7976], ["O", 0.6638, 0.2826, 0.6245], ["O", 0.4063, 0.3006, 0.819], ["O", 0.2634, 0.0925, 0.9141], ["O", 0.5366, 0.5052, 0.7778], ["O", 0.5088, 0.6496, 0.6828], ["La", 0.1631, 0.1125, 0.8071], ["La", 0.9299, 0.3023, 0.9286], ["O", 0.3849, 0.7499, 0.7275], ["La", 0.9392, 0.1212, 0.8651], ["O", 0.4804, 0.5021, 0.9611], ["La", 0.8271, 0.4723, 0.6505], ["Nb", 0.4398, 0.7728, 0.6911], ["O", 0.805, 0.1355, 0.9604], ["O", 0.2504, 0.5948, 0.6782], ["O", 0.1213, 0.724, 0.7934], ["O", 0.9621, 0.4693, 0.7717], ["Nb", 0.1631, 0.6617, 0.9434], ["O", 0.4934, 0.0245, 0.961], ["La", 0.8635, 0.102, 0.718], ["La", 0.4846, 0.6749, 0.7645], ["O", 0.4662, 0.1382, 0.8607], ["Nb", 0.0031, 0.1596, 0.6432], ["O", 0.985, 0.0067, 0.751], ["La", 0.3964, 0.3219, 0.8694], ["La", 0.1623, 0.5385, 0.8725], ["O", 0.7701, 0.8924, 0.8914], ["Nb", 0.587, 0.3513, 0.701], ["Nb", 0.7083, 0.4739, 0.9329], ["O", 0.3621, 0.8628, 0.6668], ["O", 0.3575, 0.6765, 0.8071], ["O", 0.3258, 0.6647, 0.9617], ["O", 0.025, 0.1446, 0.9135], ["O", 0.6335, 0.3104, 0.9599], ["O", 0.8596, 0.1864, 0.6215], ["O", 0.0114, 0.5106, 0.9625], ["O", 0.6884, 0.5221, 0.6828], ["O", 0.1749, 0.8121, 0.963], ["Nb", 0.9963, 0.8778, 0.7251], ["O", 0.0713, 0.4192, 0.8183], ["O", 0.6096, 0.3799, 0.7392], ["Nb", 0.1611, 0.1633, 0.9377], ["O", 0.1473, 0.3267, 0.6243], ["O", 0.8876, 0.8808, 0.696], ["O", 0.6528, 0.3085, 0.7907], ["O", 0.3255, 0.1763, 0.6265], ["O", 0.9866, 0.3301, 0.8791], ["Nb", 0.3603, 0.5189, 0.935], ["O", 0.118, 0.6995, 0.8506], ["O", 0.3364, 0.1695, 0.9624], ["O", 0.6605, 0.8765, 0.6262], ["O", 0.7924, 0.605, 0.9613], ["O", 0.7757, 0.0575, 0.7658], ["O", 0.6473, 0.6908, 0.8468], ["O", 0.9588, 0.6969, 0.7353], ["O", 0.8607, 0.1166, 0.6697], ["O", 0.7166, 0.1212, 0.8977], ["O", 0.315, 0.6504, 0.625], ["La", 0.2205, 0.9244, 0.8789], ["O", 0.9264, 0.0828, 0.8112], ["Nb", 0.7645, 0.7369, 0.8776], ["Nb", 0.4514, 0.1379, 0.9354], ["Nb", 0.4935, 0.7262, 0.836], ["O", 0.1759, 0.504, 0.922], ["O", 0.6366, 0.8256, 0.8037], ["O", 0.7347, 0.7719, 0.7569], ["O", 0.1334, 0.1917, 0.6712], ["La", 0.7198, 0.7463, 0.657], ["La", 0.7956, 0.582, 0.7715], ["O", 0.5152, 0.5279, 0.6269], ["O", 0.187, 0.8373, 0.6268], ["O", 0.669, 0.8192, 0.9632]]}, "definitions": "The barrier for holes is the channel's valence edge less the insulator's, and that for electrons is the insulator's conduction edge less the channel's. By our own rule, the glass's valence edge passes over one filled level for every 20 anions, which in oxides usually puts it 0.2 to 0.7 eV under the highest, and with nitrogen can put it further. Its conduction edge passes over up to as many empty levels that are spread over fewer than ten atoms.", "run_times": ["r²SCAN and HSE06 on the channel's crystal (4 atoms): 11 s on 16 vCPUs (Intel Xeon).", "melt, quench and vibrations of the glass with PET-MAD, 6 runs (96 atoms): 1,830 to 2,358 s each on 4 vCPUs (AMD EPYC).", "r²SCAN relaxation of the glass in the DFT code, 6 runs (96 atoms): 200 to 916 s each on 16 vCPUs (AMD EPYC).", "levels of the glass in the DFT code, once with HSE06 and twice with dielectric-dependent PBE0, 6 runs (96 atoms): 263 to 400 s each on 16 vCPUs (AMD EPYC, Intel Xeon).", "melt and quench of the insulator on the channel with PET-MAD, 10 runs (279 atoms): 1,415 to 2,935 s each on 16 vCPUs (AMD EPYC).", "r²SCAN relaxation of the stack in the DFT code, 10 runs (369 atoms): 418 to 813 s each on 16 vCPUs (AMD EPYC)."]}